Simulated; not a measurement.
{"formula": "DyIr3B2", "space_group": "P6/mmm", "property": "electric field gradients and quadrupole couplings", "method": {"name": "r²SCAN", "program": "our DFT code", "known_error": "These runs use's own PAW data, which differ from the ground state's."}, "notes": ["The gradients are for atoms at rest. Vzz is the tensor's principal value of largest size. A coupling is the size of eQVzz/h, for the isotope's tabulated quadrupole moment Q (Stone, IAEA, INDC(NDS)-0833, 2021).", "Spin–orbit coupling is left out, which can move the gradients at and beside Ir. In our tests it moved some heavy elements' by next to nothing, and Bi's in Bi₂Se₃ by over half.", "In our tests on five metals of lanthanides with 4f in the core, each relaxed in both codes, our DFT code's and VASP's gradients at atoms other than the lanthanide and Pt differed by up to a quarter, and small ones and their asymmetries by more.", "Any hyperfine field from the 4f moments of Dy is left out.", "The remaining notes are on the crystal's structure and ground state.", "Dy is calculated as trivalent, with its 4f electrons held in the core, so their moment and levels are left out. Its PAW file is pslibrary's, regenerated with an added f projector that was set by agreement with VASP.", "The ground state's values with spin–orbit coupling are our DFT code's without it, plus the changes that VASP finds in r²SCAN, since our DFT code can't add it with our PAW files that hold 4f electrons in the core."], "caution": "Some of these results are doubtful; see the notes after them.", "structure": {"cell": {"a": 5.44, "c": 3.119}, "sites": [["Dy", "1a", 0, 0, 0], ["Ir", "3g", 0.5, 0, 0.5], ["B", "2c", "1/3", "2/3", 0]], "relaxed_in": "r²SCAN", "starting_structure": "a calculated one from the Materials Project"}, "values": {"sites": {"Dy": {"Vzz_1e21_V_per_m2": null}, "Ir": {"Vzz_1e21_V_per_m2": 16.4, "asymmetry": 0.47, "Vzz_axis": "along c", "isotope": "191Ir", "quadrupole_coupling_size_MHz": 323, "highest_NQR_line_MHz": 167}, "B": {"Vzz_1e21_V_per_m2": -0.31, "asymmetry": 0.0, "isotope": "11B", "quadrupole_coupling_size_MHz": 0.304, "highest_NQR_line_MHz": 0.152}}}, "ground_state": {"method": "r²SCAN", "program": "our DFT code", "energy_above_hull_meV_per_atom": 5, "magnetic_order_without_4f_moments": "none"}, "notes_on_the_results": {"notes": ["In 10²¹ V/m², Vzz comes out as +18.0 (asymmetry 0.00) at Dy. That isn't given as a value, since the 4f electrons are frozen as a round shell, which leaves out their own gradient.", "By Löwdin's projections in our DFT code, Ir's d orbitals hold 7.86 electrons, and dxy + dx²−y² − (dxz + dyz)/2 − dz² is +0.07, with z along the axis of Vzz. These counts move charge from anions to cations, so they compare only between sites with like neighbours, and to about 0.03 electron. A positive imbalance makes Vzz more positive, but uneven p orbitals, which aren't counted, often outweigh it.", "The gradient at Ir is less sure than the known error says.", "At B, a coarser mesh of k-points may change the gradient by up to a quarter, or by 0.04 × 10²¹ V/m² where it is small."]}, "run_times": {"this_property": ["Our DFT code, r²SCAN single point with electric field gradients (6 atoms, 5,850 k-points): 1.9 min on 4 vCPUs (Intel Xeon).", "Our DFT code, r²SCAN single point with electric field gradients on a coarser k-mesh as a check (6 atoms, 2,880 k-points): 19 s on 4 vCPUs (Intel Xeon).", "Our DFT code, r²SCAN single point (6 atoms, 1,296 k-points): 10 s on 4 vCPUs (AMD EPYC).", "Together these used 9.7 vCPU-minutes."]}}